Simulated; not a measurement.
{"formula": "Cu2InAlSe4", "space_group": "I-4", "property": "phonon spectrum", "method": {"name": "harmonic phonons by finite displacements in r²SCAN", "program": "The DFT code for the forces and phonopy 4.13 for the interpolation, with our own scripts for the force constants and sums", "known_error": "In our tests of r²SCAN on insulators without moments, the highest optical frequency at Γ, without any longitudinal shift, was typically 1.3% from the measured one (91 crystals) and the entropy at 298 K 1.2% (62), with nine in ten within about 6 and 4%, but one soft polar mode was 30% too low."}, "notes": ["The force constants are from frozen waves at 4 distinct wavevectors, on a superlattice that is at least 11 Å across.", "The LO–TO splitting is from Born charges and ε∞ found by perturbation theory with r²SCAN.", "The optical frequencies at Γ are without the shift of the longitudinal modes.", "The sums over the modes are given whether or not the crystal survives to each temperature, and leave out anharmonicity and thermal expansion.", "An instability between the calculated wavevectors could be missed, as could a weak one to a uniform strain.", "The Debye temperature is that of a Debye spectrum with the same mean frequency, and can lie far from the usual one, which rests on the sound waves.", "The dispersion's lines are in the reciprocal axes of the conventional cell, and run from Γ up to the wave that doubles the primitive cell. A point with * is interpolated, which is least sure for the lowest branches, and can make a real mode imaginary. At ζ = 0 the longitudinal modes have their shift for that direction.", "Wavevectors q are in the reciprocal axes of the conventional cell.", "The remaining notes are on the crystal's structure and ground state.", "r²SCAN puts Cu's and Ag's filled d levels too high, so such a compound's gap is typically 0.6 to 1.1 eV too narrow, and can close."], "structure": {"cell": {"a": 5.697, "c": 11.364}, "sites": [["Cu", "2a", 0, 0, 0], ["Cu", "2c", 0, 0.5, 0.25], ["In", "2b", 0, 0, 0.5], ["Al", "2d", 0, 0.5, 0.75], ["Se", "8g", 0.2337, 0.2368, 0.8681]], "relaxed_in": "r²SCAN", "starting_structure": "a calculated one from the Materials Project"}, "values": {"has_imaginary_modes": false, "highest_frequency_cm-1": 358, "optical_frequencies_at_gamma_cm-1": [60, 60, 74, 88, 88, 91, 145, 145, 167, 173, 178, 180, 183, 183, 200, 209, 209, 221, 337, 343, 343], "highest_longitudinal_frequency_at_gamma_cm-1": 358, "frequencies_at_zone_boundary_cm-1": {"q = (1/2, 1/2, 0)": [48, 48, 50, 55, 56, 63, 82, 83, 126, 136, 148, 151, 172, 179, 180, 181, 195, 198, 209, 214, 220, 341, 347, 357], "q = (0, 0, 1)": [50, 50, 56, 56, 63, 74, 74, 76, 104, 128, 150, 150, 177, 180, 180, 188, 193, 196, 210, 210, 226, 350, 350, 353], "q = (1/2, 0, 1/2)": [52, 54, 61, 62, 66, 78, 89, 91, 115, 124, 145, 151, 174, 177, 180, 185, 187, 193, 210, 220, 222, 330, 350, 357]}, "dispersion_cm-1": {"(ζ, 0, 0)": {"ζ = 0": [0, 0, 0, 60, 60, 74, 88, 89, 91, 145, 148, 167, 173, 178, 181, 183, 184, 200, 209, 217, 221, 337, 343, 358], "ζ = 1/4*": [33, 36, 56, 61, 62, 70, 86, 88, 93, 142, 144, 163, 174, 177, 179, 184, 186, 196, 209, 220, 221, 332, 346, 358], "ζ = 1/2*": [53, 54, 58, 59, 71, 80, 87, 91, 109, 131, 142, 153, 173, 177, 181, 186, 186, 194, 209, 220, 222, 330, 350, 356], "ζ = 3/4*": [53, 56, 57, 62, 64, 74, 80, 83, 112, 133, 142, 149, 176, 178, 183, 186, 188, 196, 210, 217, 222, 342, 352, 353], "ζ = 1": [50, 50, 56, 56, 63, 74, 74, 76, 104, 128, 150, 150, 177, 180, 180, 188, 193, 196, 210, 210, 226, 350, 350, 353]}, "(ζ, ζ, 0)": {"ζ = 0": [0, 0, 0, 60, 60, 74, 88, 89, 91, 145, 148, 167, 173, 178, 181, 183, 184, 200, 209, 217, 221, 337, 343, 358], "ζ = 1/8*": [21, 27, 43, 60, 63, 71, 86, 88, 93, 144, 146, 165, 174, 177, 179, 184, 186, 198, 209, 216, 223, 335, 345, 357], "ζ = 1/4*": [38, 50, 57, 61, 67, 74, 79, 87, 97, 138, 146, 160, 173, 177, 180, 185, 188, 196, 211, 215, 223, 333, 349, 355], "ζ = 3/8*": [48, 50, 54, 58, 62, 67, 80, 85, 114, 138, 147, 155, 172, 178, 181, 183, 191, 197, 211, 214, 221, 337, 349, 356], "ζ = 1/2": [48, 48, 50, 55, 56, 63, 82, 83, 126, 136, 148, 151, 172, 179, 180, 181, 195, 198, 209, 214, 220, 341, 347, 357]}, "(0, 0, ζ)": {"ζ = 0": [0, 0, 0, 60, 60, 74, 88, 88, 91, 145, 145, 170, 173, 178, 183, 183, 188, 200, 209, 209, 227, 343, 343, 353], "ζ = 1/4*": [16, 16, 31, 60, 60, 73, 87, 87, 90, 146, 146, 165, 174, 178, 182, 182, 189, 201, 209, 209, 226, 344, 344, 353], "ζ = 1/2*": [32, 32, 58, 59, 59, 69, 82, 82, 88, 148, 148, 154, 176, 181, 182, 182, 190, 201, 209, 209, 226, 347, 347, 353], "ζ = 3/4*": [44, 44, 57, 57, 65, 75, 77, 77, 93, 139, 150, 150, 176, 181, 181, 186, 191, 199, 210, 210, 226, 349, 349, 353], "ζ = 1": [50, 50, 56, 56, 63, 74, 74, 76, 104, 128, 150, 150, 177, 180, 180, 188, 193, 196, 210, 210, 226, 350, 350, 353]}}, "density_of_states": {"bin_width_cm-1": 20, "percent_of_modes": [0, 1, 13, 13, 8, 2, 4, 9, 10, 15, 8, 4, 0, 0, 0, 0, 3, 9]}, "mean_frequency_cm-1": 160, "mean_frequency_by_element_cm-1": {"Cu": 113, "In": 123, "Al": 304, "Se": 158}, "debye_temperature_of_the_mean_frequency_K": 308, "widest_gap_cm-1": 103, "branch_groups": [{"branches": 18, "range_cm-1": [0, 201], "kinetic_energy_percent": {"Se": 52, "Cu": 33, "In": 12}}, {"branches": 3, "range_cm-1": [209, 227], "kinetic_energy_percent": {"Se": 68, "In": 31}}, {"branches": 3, "range_cm-1": [330, 358], "kinetic_energy_percent": {"Al": 82, "Se": 17}}], "zero_point_energy_meV_per_atom": 29.8, "vibrational_free_energy_meV_per_atom": {"50 K": 29, "100 K": 24, "200 K": 2, "298 K": -31, "600 K": -174, "1000 K": -424}, "vibrational_entropy_J_per_K_mol_atoms": {"50 K": 5.3, "100 K": 14.0, "200 K": 27.4, "298 K": 36.5, "600 K": 53.4, "1000 K": 66.0}, "isochoric_heat_capacity_J_per_K_mol_atoms": {"50 K": 8.8, "100 K": 16.4, "200 K": 21.9, "298 K": 23.4, "600 K": 24.5, "1000 K": 24.8}, "isochoric_specific_heat_at_298_K_J_per_g_K": 0.32, "mean_on_site_force_constant_N_per_m": {"Cu": 58, "In": 138, "Al": 161, "Se": 139}, "rms_displacement_along_one_axis_at_298_K_Å": {"Cu": 0.135, "In": 0.108, "Al": 0.1, "Se": 0.1}, "rms_displacement_along_one_axis_at_0_K_Å": {"Cu": 0.055, "In": 0.041, "Al": 0.052, "Se": 0.043}, "rms_displacement_by_axis_at_298_K_Å": {"Cu": {"c": 0.132, "perpendicular to c": 0.136}, "In": {"c": 0.106, "perpendicular to c": 0.109}, "Al": {"c": 0.098, "perpendicular to c": 0.101}, "Se": {"c": 0.101, "perpendicular to c": 0.1}}}, "ground_state": {"method": "r²SCAN", "program": "dft", "energy_above_hull_meV_per_atom": 4, "magnetic_order": "none"}, "notes_on_the_results": {"notes": ["The zone's boundary is listed only where a wave doubles the cell. The softest mode there has 40% of its kinetic energy on Se, 30% on In and 30% on Cu, and moves the atoms mostly perpendicular to c. Cu moves furthest."]}, "run_times": {"this_property": ["r²SCAN single point (8 atoms, 288 k-points): 35 s on 4 vCPUs (AMD EPYC).", "r²SCAN single point, 58 runs: from 17 s (8 atoms, 288 k-points) to 57 s (16 atoms, 144 k-points) on 16 vCPUs (AMD EPYC), summing to 31 min.", "r²SCAN DFPT permittivity and Born charges with their ground state (8 atoms, 200 k-points, further k-points of its own for the field's response): 1.7 min on 16 vCPUs (AMD EPYC).", "phonopy, phonon spectrum and thermal properties from given force constants (8 atoms): 4 s on 4 vCPUs (AMD EPYC).", "phonopy, phonon density of states from given force constants (8 atoms): 3 s on 4 vCPUs (AMD EPYC).", "phonopy, phonon dispersion from given force constants (8 atoms): 2 s on 4 vCPUs (AMD EPYC).", "Together these used 8.7 vCPU-hours."]}}